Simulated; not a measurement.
{"formula": "Nb3Mo4", "space_group": "R-3", "property": "plasma frequency and Fermi velocity", "method": {"name": "r²SCAN", "program": "The DFT code and BoltzTraP2 26.3.1", "known_error": "In our tests on 28 metals, its plasma frequencies missed the measured ones by 13% in the median and were mostly too high, most of all in the magnets Fe and FeSn, at 1.7 and 2.6 times the measured."}, "notes": ["BoltzTraP2 interpolated the bands from 13063 irreducible k-points. The sums over the Fermi surface are at 300 K, without spin–orbit coupling. The plasma frequency is Drude's, unscreened. All electrons are taken to have one mean free path λ, which isn't calculated. Correlations that make electrons heavier are left out."], "caution": "The crystal's structure or ground state is in some doubt; see the notes after the results.", "structure": {"cell": {"a": 12.014, "c": 5.553}, "sites": [["Nb", "18f", 0.0479, 0.238, 0.1668], ["Mo", "3a", 0, 0, 0], ["Mo", "3b", 0, 0, 0.5], ["Mo", "18f", 0.0472, 0.2363, 0.666]], "relaxed_in": "r²SCAN", "starting_structure": "a calculated one from the Alexandria database"}, "values": {"plasma_frequency_eV": 7.65, "rms_fermi_velocity_1e5_m_per_s": 8.36, "resistivity_times_mean_free_path_1e-16_ohm_m2": 7.28, "lowest_plasma_frequency_eV": 7.58, "highest_plasma_frequency_eV": 7.8, "resistivity_times_mean_free_path_along_best_axis_1e-16_ohm_m2": 6.94, "resistivity_times_mean_free_path_along_worst_axis_1e-16_ohm_m2": 7.47}, "ground_state": {"method": "r²SCAN", "program": "dft", "energy_above_hull_meV_per_atom": 10, "magnetic_order": "none"}, "notes_on_the_results": {"notes": ["The plasma frequency is 7.58 eV in the ab plane and 7.80 along c, with a root mean square of 7.65. On their own k-mesh, these sums have 0.53 states per eV and atom at the Fermi level.", "The resistivity times λ is 7.47 × 10⁻¹⁶ Ω m² in the ab plane and 6.94 along c, with a harmonic mean of 7.28.", "The remaining notes are on the crystal's structure and ground state.", "Another structure of this formula, one built by analogy with a form of Ta₃Mo₄, in space group I4/mmm, lies 7 meV per atom below the crystal."]}, "run_times": {"this_property": ["r²SCAN single point with band energies, 29 runs (14 atoms, 250 k-points): from 9 s (bands at 62 k-points) to 49 s (bands at 933 k-points) on 16 vCPUs (AMD EPYC), summing to 17 min.", "BoltzTraP2, band interpolation and Boltzmann transport, 4 runs (14 atoms, 10 bands): from 10 s (192 irreducible k-points) to 19 s (1,483 irreducible k-points) on 4 vCPUs (AMD EPYC), summing to 51 s.", "BoltzTraP2, band interpolation and Boltzmann transport, 2 runs (14 atoms, 10 bands): 54 s (4,123 irreducible k-points) and 8.0 min (13,063 irreducible k-points) on 32 vCPUs.", "Together these used 9.4 vCPU-hours."]}}